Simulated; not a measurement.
{"material": "amorphous SiO₂/largely crystalline HfO₂ with an oxide layer of 50% Ca and 50% La, at 3.6×10¹⁴ cations/cm²", "family": "thinner and thicker dipole layers between amorphous silica and largely crystalline hafnia", "design": {"dopant": "Ca", "codopant": "La", "share": 50, "cations": 4}, "added_cations_1e14_per_cm2": {"Ca": 1.81, "La": 1.81}, "method": "Learned potentials made this structure. NEP89 quenched the two films, and PET-MAD relaxed them, and then, with every mass set to 25 u, melted the middle of the stack at 5000 K, held it at 3200 K for 4.5 ps, cooled it to 1400 K in 9 ps and then to 100 K, and relaxed it. r²SCAN at 500 eV (PAW, Γ point, dipole correction) then relaxed it for up to 12 steps, towards 0.12 eV/Å. Atoms tagged 0 stayed where the potentials put them, and those tagged 2 moved as one body. The undoped stacks' and crystalline oxides' values were calculated beforehand in the DFT code, with the same PAW files. A threshold shift is the vacuum step of a blank, which is the same stack with a layer of HfO₂, less this stack's. The blank's layer has as many cations as this one. What HSE06 adds to the blank is taken from a blank with eight. No cell was tested for whether bonds still join the silica to the hafnia.", "check_against_measurements": "At this dose the method failed its check. With La, Al and Y, mean shifts from the blank were 0.165 V off, where predicting no shift gives 0.166, though the three came out in the measured order. From the stack with no layer, which wasn't the check's zero, they were 0.05 V off. The measured values were interpolated or scaled from other doses, and the other elements and quantities are unchecked at this one. No measured shift was compared for Ca. Measured with La alone, in other stacks: −55 mV for each 10¹⁴/cm² (Suarez-Segovia et al., IEEE Electron Device Letters), and −0.35 V from a cap of unknown dose (Sato et al., VLSI Symposium 2008).", "limits": "There is no silicon channel, gate metal or fixed charge, and the layer was put at the interface by hand. The potentials have no explicit long-range electrostatics. PET-MAD's energies favour large dipoles more than r²SCAN's do, so it probably exaggerates differences between layers. The slab's free faces can set its gap. The melt's height is fixed by an assumed volume for each oxide, which the added thickness mostly repeats.", "note": "This is one small glass. Its step scatters from glass to glass by 0.6 to 1.2 V, depending on the layer, so only the mean of many is a prediction. A state's shares are as the DFT code divides it among the atoms, and another division would give other shares.", "zero_of_the_shifts": "The blank only adds HfO₂ to HfO₂, which should shift nothing, yet its vacuum step lies 0.21 ± 0.05 V from that of the stack with no layer, for an unknown cause. So the zero of these shifts is unsure by about that much, and those from the blank were mostly more negative than the measured ones.", "threshold_shift_of_all_cells_V": {"mean": -0.35, "standard_error": 0.078, "cells": 127, "mean_from_the_stack_with_no_layer": -0.136}, "r2SCAN": {"vacuum_step_hafnia_less_silica_eV": -1.959, "slab_gap_eV": 4.255, "highest_filled_state_shares": {"O": 0.96, "Si": 0.03, "Hf": 0.01, "Ca": 0.0, "La": 0.0}, "lowest_empty_state_shares": {"O": 0.42, "Si": 0.0, "Hf": 0.51, "Ca": 0.07, "La": 0.0}, "threshold_shift_V": 0.616, "largest_force_left_eV_per_angstrom": 0.085, "dopants": {"Ca": {"effective_coordination_number": 4.56, "oxygen_bond_angstrom": 2.328, "share_of_its_oxygens_on_Si": 0.3, "share_of_its_oxygens_on_Hf": 0.9}, "La": {"effective_coordination_number": 5.28, "oxygen_bond_angstrom": 2.427, "share_of_its_oxygens_on_Si": 0.36, "share_of_its_oxygens_on_Hf": 0.73}}, "Si_O_Si_bridges": 40, "oxygens_on_one_Si": 16, "O_O_bonds": 0}, "structure_from_the_learned_potentials": {"cell_angstrom": [10.5, 10.5, 28.0], "elements": "O O O O O Si Si O Si Si Si O Si Si O O O Si O Si Si O O Si Si Si O O O O O Si O O O O O O O O Si O O O Si O O O O O O O O Si O O O Si Si O Si Si Si O Si O Si O O O O O Hf O O O Hf O Hf O O O O O O O Hf O O O Hf Hf O O O O Hf O O O O O O Hf Hf O Hf O Hf O O Hf O O Hf Hf O O Hf O Hf O Hf O Hf O Hf O O Hf O Hf O O Hf O O O O O O O Hf Hf Ca O Ca La O O O O La", "tags": "101011000000111100101101001100010011001110100001010111001011010010110110211222221212112212212221212111111112222111222112211211122212121221211211111111111", "positions_angstrom": [[1.448, 9.535, 11.699], [6.463, 9.793, 5.448], [1.342, 7.02, 15.227], [7.145, 3.904, 5.828], [7.546, 5.188, 12.626], [9.378, 0.87, 9.219], [5.062, 9.721, 6.286], [4.737, 3.018, 6.372], [2.286, 0.317, 6.365], [1.471, 7.931, 7.634], [6.609, 5.971, 8.721], [3.157, 4.156, 8.102], [1.843, 5.384, 12.422], [0.484, 10.145, 12.877], [1.342, 8.242, 9.251], [2.686, 4.488, 13.574], [5.326, 6.929, 8.346], [5.747, 4.28, 6.563], [2.371, 6.926, 12.641], [3.699, 2.698, 7.561], [1.275, 9.654, 10.078], [5.101, 3.326, 12.482], [3.79, 0.089, 5.729], [5.544, 1.991, 13.305], [8.681, 3.822, 6.396], [6.807, 9.943, 8.715], [10.244, 10.219, 9.941], [4.556, 8.201, 11.828], [4.597, 8.189, 6.176], [6.177, 4.528, 8.114], [0.676, 4.201, 8.74], [3.523, 1.32, 9.93], [8.748, 3.639, 8.016], [8.982, 10.395, 5.508], [0.337, 5.3, 13.064], [6.829, 5.933, 10.305], [1.889, 9.407, 7.077], [8.011, 6.479, 8.0], [9.732, 2.272, 9.958], [7.748, 0.713, 9.211], [2.144, 4.03, 9.487], [4.516, 2.015, 8.78], [3.611, 9.012, 14.069], [9.978, 0.842, 7.725], [9.97, 1.032, 6.109], [5.452, 10.163, 7.825], [8.366, 7.775, 5.685], [2.516, 2.61, 10.219], [2.732, 6.909, 7.382], [2.448, 0.139, 9.529], [0.962, 0.732, 5.501], [5.502, 10.047, 15.612], [4.474, 0.66, 11.039], [3.732, 7.705, 13.082], [9.45, 2.54, 5.749], [2.49, 1.681, 7.239], [8.857, 7.182, 11.532], [7.912, 9.303, 6.026], [8.647, 8.218, 12.773], [6.536, 9.125, 10.045], [9.066, 6.73, 6.74], [8.162, 5.756, 11.22], [4.341, 6.862, 7.037], [4.889, 5.607, 6.132], [4.128, 10.338, 14.924], [9.337, 5.275, 6.058], [9.706, 3.75, 9.306], [7.09, 8.623, 12.986], [0.046, 7.358, 7.07], [2.079, 5.008, 10.84], [9.176, 4.776, 10.441], [7.828, 9.237, 7.66], [9.664, 9.268, 21.012], [9.66, 2.438, 18.766], [3.966, 4.388, 16.477], [0.277, 0.518, 20.733], [6.996, 7.518, 22.104], [5.844, 2.268, 22.543], [4.405, 2.266, 21.023], [3.036, 9.26, 22.485], [0.845, 9.573, 14.346], [0.592, 5.768, 22.549], [4.412, 5.766, 18.874], [5.845, 5.771, 22.543], [1.804, 5.523, 18.254], [4.384, 2.334, 18.894], [6.996, 4.019, 22.109], [3.035, 5.763, 22.497], [9.846, 7.027, 16.676], [0.278, 4.016, 20.736], [9.661, 2.268, 21.015], [2.959, 7.464, 18.39], [2.999, 0.516, 20.538], [5.525, 4.016, 20.727], [3.036, 2.258, 22.502], [6.571, 4.192, 17.715], [9.663, 5.768, 21.012], [1.147, 4.478, 15.812], [0.592, 2.265, 22.552], [6.502, 0.853, 12.766], [9.096, 7.474, 14.176], [7.708, 1.692, 17.085], [6.534, 5.314, 15.378], [0.308, 8.865, 16.071], [5.605, 5.894, 17.134], [0.422, 0.471, 16.874], [5.852, 4.863, 13.516], [5.526, 7.514, 20.717], [4.407, 5.764, 21.022], [3.002, 7.504, 20.537], [8.283, 2.272, 22.481], [2.818, 5.668, 15.347], [1.607, 8.671, 17.616], [3.999, 9.107, 18.873], [1.744, 7.513, 22.122], [1.743, 4.013, 22.128], [8.252, 4.018, 20.524], [9.228, 4.31, 16.141], [10.188, 5.88, 14.914], [8.252, 0.522, 20.523], [6.993, 0.519, 22.106], [6.346, 2.91, 14.487], [0.185, 4.26, 17.823], [8.283, 9.269, 22.473], [7.44, 3.427, 16.127], [4.5, 6.441, 13.907], [9.257, 0.557, 17.844], [3.0, 4.006, 20.544], [0.593, 9.266, 22.55], [4.409, 9.264, 21.015], [6.951, 7.315, 17.474], [1.745, 0.514, 22.124], [8.867, 9.442, 16.521], [0.28, 7.519, 20.728], [3.296, 3.965, 18.386], [5.845, 9.268, 22.536], [8.284, 5.772, 22.476], [9.483, 9.289, 18.934], [8.254, 7.516, 20.521], [3.914, 6.997, 16.611], [2.948, 0.444, 15.863], [5.523, 0.518, 20.721], [5.785, 9.746, 11.712], [8.757, 7.49, 18.276], [7.119, 8.672, 15.361], [9.474, 9.594, 12.57], [6.906, 2.559, 19.118], [2.607, 0.434, 18.158], [1.712, 2.871, 17.935], [9.549, 5.695, 18.88], [0.687, 1.252, 13.053], [4.19, 1.243, 13.928], [1.862, 2.217, 14.605]]}, "structure_after_r2SCAN": {"cell_angstrom": [10.5, 10.5, 28.0], "elements": "O O O O O Si Si O Si Si Si O Si Si O O O Si O Si Si O O Si Si Si O O O O O Si O O O O O O O O Si O O O Si O O O O O O O O Si O O O Si Si O Si Si Si O Si O Si O O O O O Hf O O O Hf O Hf O O O O O O O Hf O O O Hf Hf O O O O Hf O O O O O O Hf Hf O Hf O Hf O O Hf O O Hf Hf O O Hf O Hf O Hf O Hf O Hf O O Hf O Hf O O Hf O O O O O O O Hf Hf Ca O Ca La O O O O La", "tags": "101011000000111100101101001100010011001110100001010111001011010010110110211222221212112212212221212111111112222111222112211211122212121221211211111111111", "positions_angstrom": [[1.428, 9.458, 11.667], [6.463, 9.793, 5.448], [1.22, 6.814, 15.137], [7.145, 3.904, 5.828], [7.61, 5.119, 12.601], [9.368, 0.858, 9.215], [5.062, 9.721, 6.286], [4.737, 3.018, 6.372], [2.286, 0.317, 6.365], [1.471, 7.931, 7.634], [6.609, 5.971, 8.721], [3.157, 4.156, 8.102], [1.817, 5.322, 12.32], [0.453, 10.034, 12.847], [1.332, 8.224, 9.242], [2.678, 4.374, 13.404], [5.326, 6.929, 8.346], [5.747, 4.28, 6.563], [2.335, 6.845, 12.667], [3.699, 2.698, 7.561], [1.247, 9.632, 10.058], [5.144, 3.222, 12.27], [3.79, 0.089, 5.729], [5.554, 1.876, 13.093], [8.681, 3.822, 6.396], [6.807, 9.943, 8.715], [10.218, 10.194, 9.931], [4.512, 8.02, 11.635], [4.597, 8.189, 6.176], [6.177, 4.528, 8.114], [0.676, 4.201, 8.74], [3.498, 1.302, 9.902], [8.748, 3.639, 8.016], [8.982, 10.395, 5.508], [0.308, 5.204, 12.93], [6.821, 5.895, 10.307], [1.889, 9.407, 7.077], [8.011, 6.479, 8.0], [9.74, 2.257, 9.953], [7.737, 0.713, 9.212], [2.148, 4.02, 9.448], [4.516, 2.015, 8.78], [3.728, 8.938, 13.885], [9.978, 0.842, 7.725], [9.97, 1.032, 6.109], [5.452, 10.163, 7.825], [8.366, 7.775, 5.685], [2.501, 2.601, 10.193], [2.732, 6.909, 7.382], [2.403, 0.138, 9.51], [0.962, 0.732, 5.501], [5.504, 9.979, 15.527], [4.431, 0.589, 10.998], [3.757, 7.585, 12.952], [9.45, 2.54, 5.749], [2.49, 1.681, 7.239], [8.857, 7.158, 11.466], [7.912, 9.303, 6.026], [8.613, 8.163, 12.72], [6.558, 9.077, 10.018], [9.066, 6.73, 6.74], [8.178, 5.722, 11.187], [4.341, 6.862, 7.037], [4.889, 5.607, 6.132], [4.16, 10.267, 14.781], [9.337, 5.275, 6.058], [9.716, 3.728, 9.291], [7.036, 8.505, 12.922], [0.046, 7.358, 7.07], [2.124, 5.038, 10.75], [9.197, 4.76, 10.415], [7.828, 9.237, 7.66], [9.555, 8.907, 20.836], [9.599, 2.12, 18.605], [3.846, 4.151, 16.274], [0.168, 0.157, 20.557], [6.887, 7.156, 21.927], [5.735, 1.907, 22.367], [4.296, 1.905, 20.847], [2.927, 8.898, 22.309], [0.846, 9.387, 14.271], [0.483, 5.407, 22.372], [4.307, 5.432, 18.702], [5.736, 5.41, 22.367], [1.698, 5.189, 18.129], [4.276, 2.01, 18.71], [6.888, 3.657, 21.932], [2.926, 5.402, 22.32], [9.667, 6.788, 16.53], [0.169, 3.655, 20.56], [9.552, 1.907, 20.839], [2.841, 7.145, 18.234], [2.89, 0.155, 20.362], [5.416, 3.655, 20.551], [2.927, 1.897, 22.326], [6.447, 3.904, 17.538], [9.554, 5.407, 20.835], [1.068, 4.301, 15.623], [0.484, 1.904, 22.376], [6.528, 0.73, 12.608], [9.086, 7.388, 14.098], [7.647, 1.477, 16.917], [6.483, 5.128, 15.246], [0.169, 8.633, 15.924], [5.508, 5.615, 16.973], [0.358, 0.121, 16.842], [5.856, 4.743, 13.357], [5.417, 7.153, 20.541], [4.298, 5.403, 20.846], [2.893, 7.143, 20.361], [8.174, 1.911, 22.304], [2.731, 5.516, 15.171], [1.517, 8.348, 17.458], [3.917, 8.756, 18.717], [1.636, 7.152, 21.946], [1.634, 3.652, 21.952], [8.143, 3.657, 20.348], [9.161, 4.048, 15.982], [10.079, 5.677, 14.773], [8.143, 0.161, 20.347], [6.884, 0.158, 21.93], [6.324, 2.782, 14.292], [0.101, 3.932, 17.636], [8.174, 8.908, 22.297], [7.376, 3.181, 15.96], [4.535, 6.329, 13.76], [9.136, 0.237, 17.697], [2.891, 3.645, 20.368], [0.484, 8.905, 22.374], [4.3, 8.903, 20.838], [6.827, 7.038, 17.377], [1.636, 0.153, 21.948], [8.741, 9.326, 16.264], [0.171, 7.158, 20.552], [3.206, 3.645, 18.177], [5.736, 8.907, 22.36], [8.175, 5.411, 22.299], [9.346, 8.92, 18.738], [8.145, 7.155, 20.345], [3.834, 6.752, 16.456], [2.94, 0.321, 15.694], [5.414, 0.157, 20.545], [5.713, 9.614, 11.648], [8.63, 7.108, 18.173], [6.975, 8.434, 15.278], [9.425, 9.543, 12.544], [6.764, 2.25, 18.905], [2.534, 0.108, 17.974], [1.646, 2.56, 17.622], [9.438, 5.323, 18.714], [0.636, 1.134, 13.041], [4.219, 1.149, 13.78], [1.885, 2.132, 14.504]]}, "run_times": ["melt and quench of 2 cells with the learned potential PET-MAD, 64 runs (153 atoms): 2,078 to 5,791 s each on 4 vCPUs (AMD EPYC, Intel Xeon).", "r²SCAN relaxation, 127 runs (153 atoms): 92 to 796 s each on 16 vCPUs (AMD EPYC, Intel Xeon).", "HSE06 single point, 4 runs (153 atoms): 467 to 1,190 s each on 16 vCPUs (AMD EPYC, Intel Xeon)."]}